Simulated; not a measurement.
{"formula": "MnWO4", "space_group": "P2/c", "property": "relaxed structure and ground state", "method": {"name": "SCAN", "program": "VASP 6.6.1", "in_general": "The crystal is relaxed with density functional theory in VASP, a plane-wave PAW code, using SCAN, a meta-GGA functional, with spin. DFT starts from a learned potential's guess (PET-MAD or PET-OMat) where that lies near the starting structure, and from the starting structure too where the guess goes far. A few collinear magnetic orders are tried wherever a moment survives, and the relaxation keeps the starting symmetry unless such an order lowers it. All this is at 0 K, for perfectly ordered crystals, without zero-point energy, spin–orbit coupling, a Hubbard U or long-range dispersion forces. VASP gives the energies, forces and stresses, and our own optimiser moves the atoms and the cell, with the stress corrected for the finite cutoff."}, "structure": {"cell": {"a": 4.763, "b": 5.736, "c": 4.965, "beta": 90.91}, "sites": [["Mn", "2e", 0, 0.1815, 0.25], ["W", "2f", 0.5, 0.682, 0.25], ["O", "4g", 0.2463, 0.124, 0.6022], ["O", "4g", 0.2864, 0.3958, 0.0577]], "relaxed_in": "SCAN", "starting_structure": "a measured one from the Crystallography Open Database", "before_relaxation": {"space_group": "P2/c", "cell": {"a": 4.828, "b": 5.761, "c": 4.997, "beta": 91.14}, "sites": [["Mn", "2e", 0, 0.1849, 0.25], ["W", "2f", 0.5, 0.68, 0.25], ["O", "4g", 0.25, 0.125, 0.608], ["O", "4g", 0.289, 0.398, 0.059]]}}, "values": {"volume_Å3_per_atom": 11.3, "density_g_per_cm3": 7.41, "formation_energy_eV_per_atom": -2.265, "band_gap_eV": 1.88, "least_direct_gap_eV": 1.95, "magnetic_order": "antiferromagnetic", "net_spin_moment_μB_per_formula_unit": 0.0, "largest_atomic_spin_moment_μB": 4.07}, "measured": ["Measured at an unlisted temperature: a = 4.828 Å, b = 5.761 Å, c = 4.997 Å and β = 91.14° (Zeitschrift für Kristallographie 207, 193, 1993; COD 9013908). The relaxed volume is 2.4% smaller. In the measured cell, the relaxed fractional coordinates put every atom within 0.04 Å of its measured place."], "notes_on_the_results": {"notes": ["Relaxed MnWO₄: space group P2/c, 12 atoms in the primitive cell, 11.30 Å³ per atom, 7.41 g/cm³", "Neighbours: Mn has 6 O (2 at 2.08, 2 at 2.12 and 2 at 2.24 Å) [MnO₆ octahedron, angles 77 to 108°]. W has 6 O (2 at 1.79, 2 at 1.90 and 2 at 2.15 Å) [WO₆ octahedron, uneven bonds, angles 74 to 103°]. O1 has 1 W at 1.79 Å and 2 Mn at 2.12 and 2.24 Å. O2 has 2 W at 1.90 and 2.15 Å and 1 Mn at 2.08 Å. The shortest Mn–Mn distance is 3.24 Å, W–W 3.24 Å and Mn–W 3.50 Å.", "Formation energy: −2.265 eV per atom, from antiferromagnetic δ-Mn (space group Im-3m, not its usual form), bcc W (space group Im-3m) and O₂ molecules.", "Magnetism: antiferromagnetic, with no net moment. Spins are parallel out to 4.42 Å, and opposed in all of the Mn–Mn pairs at 4.76 Å and in none at 4.97 Å. The spins form alternating (100) layers, 4.8 Å apart. The moments within atomic spheres, whose radii are about 0.4 of each atom's shortest bond and so grow with it, are Mn ±4.07 μB.", "This is the lowest state found from 14 collinear starts. On the structure relaxed from parallel spins, rougher runs with fewer k-points give the states these energies in meV per Mn, by the share of Mn–Mn pairs that are opposed: this order (none at 3.25 Å, all at 4.77 Å and half at 5.74 Å), −25; half at 3.25 Å, half at 4.77 Å and half at 5.74 Å, −23; half at 3.25 Å, half at 4.77 Å and none at 5.74 Å, −22; half at 3.25 Å, none at 4.77 Å and 3/4 at 5.74 Å, −19.8; all at 3.25 Å, none at 4.77 Å and half at 5.74 Å, −17.8; parallel, 0. With each relaxed and with the full k-points, this state lies 23 meV per Mn below parallel spins. The list leaves out further states, from −18.0 up.", "Band gap (SCAN): 1.88 eV, indirect. The least direct gap is 1.95 eV. That is in the zone of the magnetic cell, which is twice as large as the crystal's primitive cell and folds its bands."]}, "run_times": {"this_calculation": ["VASP, SCAN single point, 12 runs (spin-polarised, light settings): from 5.8 min (12 atoms, 36 k-points) to 39 min (24 atoms, 16 k-points) on 4 vCPUs (AMD EPYC), summing to 3.4 h.", "VASP, SCAN single point, 8 runs (spin-polarised): from 4.2 min (24 atoms, 16 k-points, light settings) to 33 min (48 atoms, 9 k-points, light settings) on 16 vCPUs, summing to 93 min.", "The learned potential PET-OMat, finite-difference Hessian to precondition DFT's relaxation, 2 runs: 6 s (12 atoms) and 8 s (24 atoms) on 4 vCPUs.", "VASP, SCAN relaxation, 2 runs (spin-polarised): 13 min (12 atoms, 36 k-points, 5 steps) and 26 min (24 atoms, 16 k-points, 4 steps) on 16 vCPUs.", "VASP, SCAN single point with band energies (24 atoms, 72 k-points, bands at 165 k-points, spin-polarised): 63 min on 16 vCPUs (Intel Xeon).", "Together these used 66 vCPU-hours."]}}